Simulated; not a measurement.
{"property": "capture of carriers at a defect's level", "host": "rutile GeO₂", "formula": "GeO2", "space_group": "P4_2/mnm", "defect": "Ag on a site of Ge", "symbol": "Ag_Ge", "level": "(-1/-2)", "series": ["Capture at the levels of Ag_Ge in rutile GeO₂", "Capture at the (-1/-2) level of Ag_Ge in rutile GeO₂, alone and with a neighbouring defect", "Capture at the (-1/-2) level of defects on a site of Ge in rutile GeO₂", "Capture at the (-1/-2) level of Ag on a cation's site, in several hosts"], "method": "Every value is calculated by DFT, and not measured, in our plane-wave PAW DFT code. Each is under its method's name: the screened hybrid HSE06; DD-r²SCAN, which is r²SCAN with a share of 1/ε∞ = 0.249 of unscreened exact exchange; the middle-range hybrid HISS; or plain r²SCAN, whose gap is too narrow. The cell has 144 sites, on r²SCAN's lattice, with one mean-value k-point and smooth cutoffs centred on 510 eV (HSE06 and HISS) and 540 eV (DD-r²SCAN and r²SCAN). Each charge's start came from a search of many sites, shapes and spins in r²SCAN and HSE06. HSE06 relaxed those starts. To find two states that a downhill path joins, one charge's structure is then given the other charge and relaxed. Each method relaxed both states at those spins, and followed each along the line through the minima, with closed shells kept unpolarised. Lower electronic states were searched for at both minima's structures, and not at the other points. The points take a looser SCF tolerance than the default, which moved a test's energy by under 0.2 meV. Where the carrier leaves its orbital on the defect, the difference of the two curves is extended as a straight line. Levels have Kumagai and Oba's correction (Phys. Rev. B 89, 195205), and count from that method's own band edges. The ions beyond the cell are added, as a second vibration that a point charge displaces, to the relaxation energies, Huang–Rhys factors, light, barriers and cross-sections. Cross-sections follow Alkauskas, Yan and Van de Walle (Phys. Rev. B 90, 075202), on each method's anharmonic curves. All take HSE06's electron–phonon coupling with the bands within 26 meV of the edge, uncorrected for the cell's charge, and a point charge's Sommerfeld factor at HSE06's harmonic mean mass. That analysis is by our own code. There is no spin–orbit coupling, dispersion term, vibrational entropy or narrowing of the gap by vibrations.", "lab_check": {"result": "This kind missed most of the marks that were set before it was compared with measurements. Only its levels passed. The figures are HSE06's, mostly for Si, Ge and GaN, and no gate oxide or silicon nitride was checked.", "levels": "Passed in HSE06 and DD-r²SCAN, and missed in the other two. 55 of 57 were found, and missed by 0.13 eV on average (10% of the gap), and by up to 0.67. DD-r²SCAN's missed by 0.13, HISS's by 0.18 and r²SCAN's by 0.28. Differences within a host missed by 0.14 eV, which is 90% of their mean size, though those over 0.2 eV had the right sign in 93% of pairs. The only three in oxides (Ga₂O₃ and ZnO) were all about 0.4 eV too shallow (34 to 71% of their depth). HSE06's gaps of GaN and AlN are 8% too narrow, and the other hybrids' 5 to 16% too wide. Oxides' gaps may be further off.", "relaxation_energies": "Missed. 20 were too large by 0.17 eV on average (53% of the measured mean), as an offset and not a factor, and the other hybrids' were larger still. In GaN about 0.07 eV of that comes from how the measured ones are defined. Changes within a host were good to 28%, and those over 0.1 eV had the right sign in 96% of pairs. Ten phonon energies were 37% too low, largely as they leave out the ions beyond the cell.", "light": "Missed. All 16 energies were too low, by 0.45 eV on average (17%; DD-r²SCAN's missed by 12% and HISS's by 11%) and by up to 1.3 in ZnO, though changes over 0.2 eV within a host all had the right sign. Ten widths in GaN were within 11% on average, but their order was unreliable.", "cross_sections": "Missed badly. 30 of 44 got a value. The 16 that release under three times their relaxation energy were off by a median factor of 10, and by up to 10⁵. The other 14 were off by a median factor of about 6,000, and by up to 10¹⁰ or more, nearly all too low, as were all 7 at attractive centres.", "barriers": "Missed. The cross-sections' own had a value for only 11, which missed by 0.02 eV on average, or as much as their size. Of the 16 classical barriers on the curves, 8 were under 0.1 eV, and the rest were 0.12 to 2.3 eV. So a high barrier or a small cross-section here doesn't show that the real capture is slow."}, "known_error": "A random sample, of 69 levels of 25 defects, was repeated in HSE06 in a cell about twice as large, at one k-point. In gaps over 2 eV the levels moved by 0.3% of the gap on average, the relaxation energies by 1.5% of their mean and the barriers by 5% of theirs. In narrower gaps those were 1.3%, 7% and 27%, the last mostly in a few cases. Cross-sections typically moved under twofold, but at worst by over 10⁵ (in Ge). By the later, fuller set of those repeats, about one in nine distances between the minima, and one in seven Huang–Rhys factors, moved by 10% or more. Searching 26 crossings in all coordinates changed their barriers by about 20% of their mean, and lowered 5 by over 0.1 eV. In a small cell, VASP's HSE06 repeated 172 sums of the two relaxation energies to 0.3% of their mean in the wider gaps, and to 0.5% in the narrower. In one more it ended in another electronic state, and was 55% higher. A barrier that rests on an extended curve is rough. Searching 47 defects again, with three times the random moves, found a state that was over 0.1 eV lower at 5 of their 154 stable charges (3%), all in oxides.", "definitions": "Q is the mass-weighted distance along the straight line from the higher charge's minimum (x = 0) to the lower's (x = 1). A charge's relaxation energy is its energy at the other's structure above its own minimum. Its phonon energy is from the cell's curvature along Q about that minimum, and its Huang–Rhys factor counts the phonons in its relaxation. A barrier on the curves is the least classical energy at which the two states meet, with the carrier at its band's edge. Tunnelling or a crossing off the line can make a real activation energy far lower, and a repulsive centre's field adds to it. Marcus's is (released − λ)²/4λ, for the mean relaxation energy λ, where the two are within twofold. A capture is inverted if it releases more than the final charge's relaxation energy. Light's energies are vertical ones, between the level and that band's edge. They're given where they lie in the gap and both charges keep the carrier on the defect, and don't show that it glows. A width is at half height, for a Gaussian. It takes one vibration along the line for all those in the cell, and so is narrower than they would give wherever soft and stiff ones both take part. A cross-section is for direct capture by many phonons alone, into one final structure, and is the coefficient over √(3kT/m), with the density-of-states mass. It leaves out capture through excited or hydrogen-like states, other vibrations, Auger capture and light, so a real one can be far larger. The carrier is taken to be in its band, though many oxides trap holes by themselves. A host's atom between the sites, with an empty site beside it, has sometimes just swung aside by about 1 Å, with its bonds whole. A small v is a vacancy.", "notes_with_values_in_HSE06_unless_they_name_another_method": ["Some of these results are doubtful; see the notes after them."], "band_gap_eV": {"HSE06": 3.77, "DD-r²SCAN": 5.0, "HISS": 5.04, "r²SCAN": 2.5}, "level_above_valence_band_eV": {"HSE06": 3.05, "DD-r²SCAN": 3.6, "HISS": 3.46, "r²SCAN": 2.43}, "distance_between_the_minima_u½Å": {"HSE06": 1.23, "DD-r²SCAN": 1.24, "HISS": 1.27, "r²SCAN": 1.14}, "longest_move_of_an_atom_Å": {"HSE06": 0.13, "DD-r²SCAN": 0.13, "HISS": 0.14, "r²SCAN": 0.1}, "part_of_each_relaxation_energy_from_ions_beyond_the_cell_eV": 0.32, "states": [{"charge": -1, "net_spin_μB": 2, "structure_in_HSE06": "One Ag lies on a 6-fold site of Ge, with 6 O at 2.04 to 2.06 Å.", "relaxation_energy_eV": {"HSE06": 0.93, "DD-r²SCAN": 0.97, "HISS": 1.03, "r²SCAN": 0.82}, "phonon_energy_meV": {"HSE06": 60, "DD-r²SCAN": 61, "HISS": 63, "r²SCAN": 58}, "Huang_Rhys_factor": {"HSE06": 14.0, "DD-r²SCAN": 14.0, "HISS": 15.0, "r²SCAN": 12.0}}, {"charge": -2, "net_spin_μB": 1, "structure_in_HSE06": "One Ag lies on a 6-fold site of Ge, with 6 O at 2.05 to 2.18 Å.", "relaxation_energy_eV": {"HSE06": 0.9, "DD-r²SCAN": 0.96, "HISS": 1.02, "r²SCAN": 0.77}, "phonon_energy_meV": {"HSE06": 57, "DD-r²SCAN": 59, "HISS": 60, "r²SCAN": 56}, "Huang_Rhys_factor": {"HSE06": 14.0, "DD-r²SCAN": 14.0, "HISS": 15.0, "r²SCAN": 12.0}}], "electron_capture": {"reaction": "Ag_Ge(-1) + e⁻ → Ag_Ge(-2)", "centre": "repulsive", "energy_released_eV": {"HSE06": 0.73, "DD-r²SCAN": 1.4, "HISS": 1.57, "r²SCAN": 0.07}, "barrier_rests_on_an_extended_curve_in": "DD-r²SCAN and HISS", "barrier_on_the_curves_eV": {"HSE06": 0.01, "DD-r²SCAN": 0.07, "HISS": 0.07}, "Marcus's_barrier_eV": {"HSE06": 0.01, "DD-r²SCAN": 0.05, "HISS": 0.07, "r²SCAN": 0.17}, "emitted_light_eV": {"DD-r²SCAN": 0.44, "HISS": 0.56}, "absorbed_light_that_frees_the_carrier_eV": {"HSE06": 1.65, "DD-r²SCAN": 2.37, "HISS": 2.6, "r²SCAN": 0.89}, "direct_multiphonon_cross_section_at_300_K_cm²": {"HSE06": 2.1e-16, "DD-r²SCAN": 8.7e-17, "HISS": 7.1e-17, "r²SCAN": 5e-19}, "its_range_among_the_hybrids_in_decades": 0.5, "in_HSE06": {"coupling_eV_per_u½Å": 0.065, "coupling_taken_at": "Ag_Ge(-2)", "Sommerfeld_factor_at_300_K": 0.049, "coefficient_at_300_K_cm³_per_s": 4.8e-09, "cross_section_cm²": {"150 K": 1e-16, "450 K": 2.7e-16}, "its_activation_energy_near_300_K_eV": 0.02}}, "hole_capture": {"reaction": "Ag_Ge(-2) + h⁺ → Ag_Ge(-1)", "centre": "attractive", "energy_released_eV": {"HSE06": 3.05, "DD-r²SCAN": 3.6, "HISS": 3.46, "r²SCAN": 2.43}, "Marcus's_barrier_eV": {"HSE06": 1.25, "DD-r²SCAN": 1.79, "HISS": 1.46, "r²SCAN": 0.85}, "emitted_light_eV": {"HSE06": 2.12, "DD-r²SCAN": 2.63, "HISS": 2.44, "r²SCAN": 1.62}, "its_width_at_0_K_eV": {"HSE06": 0.59, "DD-r²SCAN": 0.6, "HISS": 0.62, "r²SCAN": 0.56}, "absorbed_light_that_frees_the_carrier_eV": {"DD-r²SCAN": 4.56, "HISS": 4.48}, "doubts_on_the_cross_section": "In HSE06 the capture releases over three times its relaxation energy, where one vibration gives far too little, and other routes usually take over. The coupling along the line is very weak, as it is where symmetry forbids it, so other vibrations, or a band just past the edge, may carry the capture. An attractive centre often captures much faster through its hydrogen-like states.", "direct_multiphonon_cross_section_at_300_K_cm²": {"HSE06": "under 1e-24", "DD-r²SCAN": "under 1e-24", "HISS": "under 1e-24", "r²SCAN": "under 1e-24"}, "in_HSE06": {"coupling_eV_per_u½Å": 0.0, "coupling_taken_at": "Ag_Ge(-1)", "Sommerfeld_factor_at_300_K": 28.0}}, "agreement_between_methods": {"the_level_lies": {"in the gap's upper half": "HSE06, DD-r²SCAN, HISS and r²SCAN"}, "the_lower_barrier_on_the_curves_is": {"the electron's": "HSE06, DD-r²SCAN, HISS and r²SCAN"}, "the_electron's_capture_is": {"not inverted": "HSE06 and r²SCAN", "inverted": "DD-r²SCAN and HISS"}, "the_hole's_capture_is": {"inverted": "HSE06, DD-r²SCAN, HISS and r²SCAN"}, "range_of_λ_among_the_hybrids_as_percent_of_its_mean": 11}, "atoms_in_HSE06": {"orbital_that_takes_the_carrier": "By Löwdin's projections at x = 0.5 and one k-point, which can make like atoms differ, it has 44% on Ag1 (mostly d), 14% on O6 (mostly p), 14% on O5 (mostly p), 8% on O2 (mostly p) and 8% on O1 (mostly p), and 2% on the half of the atoms that is furthest from the defect.", "bonds_and_near_distances_that_change_most_Å_from_-1_to_-2": ["O5–Ag1 2.055 → 2.180", "O6–Ag1 2.055 → 2.180", "Ge2–O6 1.840 → 1.774", "Ge1–O5 1.840 → 1.774", "O2–Ag1 2.044 → 2.098", "O1–Ag1 2.044 → 2.098"], "columns": "atom | place at x = 0, in Å from the defect's middle | move to x = 1, in Å | moments at x = 0 and 1, in μB | Bader charges likewise", "nearest_atoms": ["Ag1 | 0.00 0.00 0.00 | 0.00 0.00 0.00 | 0.93 0.59 | 1.43 1.17", "O1 | -1.45 -1.45 0.00 | -0.04 -0.04 0.00 | 0.13 0.04 | -1.23 -1.27", "O2 | 1.45 1.45 0.00 | 0.04 0.04 0.00 | 0.13 0.04 | -1.23 -1.27", "O3 | -0.91 0.91 -1.61 | 0.01 -0.01 -0.01 | 0.16 0.12 | -1.23 -1.26", "O4 | 0.91 -0.91 1.61 | -0.01 0.01 0.01 | 0.16 0.12 | -1.23 -1.26", "O5 | -0.91 0.91 1.61 | -0.05 0.05 0.10 | 0.16 0.01 | -1.23 -1.33", "O6 | 0.91 -0.91 -1.61 | 0.05 -0.05 -0.10 | 0.16 0.01 | -1.23 -1.33", "Ge1 | -2.20 2.20 1.45 | 0.00 0.00 0.02 | 0.01 0.00 | 2.64 2.64", "Ge2 | 2.20 -2.20 -1.45 | 0.00 0.00 -0.02 | 0.01 0.00 | 2.64 2.64", "O7 | -1.38 3.10 2.89 | -0.03 0.05 0.02 | 0.01 0.00 | -1.32 -1.33"]}, "curves_in_HSE06": {"columns": "x | Q in u½Å | the cell's energy in eV above its own minimum, of Ag_Ge(-1) | of Ag_Ge(-2). Brackets mark a point that the curve leaves out, as one charge's electrons are changing their state there or before it, and a dash one that wasn't obtained.", "points": ["-1.87 | -2.31 | 2.620 | –", "-1.41 | -1.73 | 1.416 | –", "-0.94 | -1.16 | 0.614 | (1.854)", "-0.47 | -0.58 | 0.149 | (1.081)", "0.00 | 0.00 | 0.000 | 0.576", "0.25 | 0.31 | 0.040 | 0.338", "0.50 | 0.62 | 0.155 | 0.151", "0.75 | 0.92 | 0.344 | 0.038", "1.00 | 1.23 | 0.602 | 0.000", "1.48 | 1.82 | 1.283 | 0.137", "2.01 | 2.48 | 2.292 | 0.593", "2.57 | 3.16 | 3.602 | 1.392", "3.16 | 3.88 | 5.249 | 2.592"]}, "host_crystal": {"primitive_cell_Å": ["0.0000 0.0000 2.8701", "4.4116 0.0000 0.0000", "0.0000 4.4116 0.0000"], "supercell_matrix": [[3, 0, 2], [-3, 2, 0], [-3, 0, 2]], "nearest_image_Å": 12.3, "means_over_directions_in_r²SCAN": {"optical_permittivity": 4.02, "static_permittivity": 13.1, "mean_longitudinal_optical_phonon_meV": 91}, "masses_of_one_band_and_valley_in_HSE06": {"electron": {"density_of_states": 0.27, "harmonic_mean": 0.27}, "hole": {"density_of_states": 1.3, "harmonic_mean": 1.3}}}, "notes_on_the_results": {"notes_with_values_in_HSE06_unless_they_name_another_method": ["In HISS the carrier changes its orbital on the defect between the minima. The curves keep to one orbital, so barriers beyond that change are less sure."]}, "run_times": ["HSE06 relaxation and search for lower electronic states in our DFT code, 3 runs (144 atoms): 20 to 35 s each on one H100.", "HSE06 in our DFT code: both charges' relaxations, the points of both curves, and the searches for lower electronic states (144 atoms): 223 s on one H100.", "HSE06 relaxation of the perfect supercell, and band edges in the primitive cell, in our DFT code (144 atoms): 15 s on one H100.", "HSE06 electron–phonon couplings with the band edges in our DFT code (144 atoms): 138 s on one H100.", "DD-r²SCAN in our DFT code: both charges' relaxations, the points of both curves, and the searches for lower electronic states (144 atoms): 250 s on one H100.", "DD-r²SCAN relaxation of the perfect supercell, and band edges in the primitive cell, in our DFT code (144 atoms): 16 s on one H100.", "HISS in our DFT code: both charges' relaxations, the points of both curves, and the searches for lower electronic states (144 atoms): 233 s on one H100.", "HISS relaxation of the perfect supercell, and band edges in the primitive cell, in our DFT code (144 atoms): 26 s on one H100.", "r²SCAN in our DFT code: both charges' relaxations, the points of both curves, and the searches for lower electronic states (144 atoms): 835 s on 32 vCPUs (AMD EPYC 9755).", "r²SCAN relaxation of the perfect supercell, and band edges in the primitive cell, in our DFT code (144 atoms): 33 s on 32 vCPUs (Intel Xeon)."]}